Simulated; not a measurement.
{"formula": "CaTi2O4", "space_group": "Cmcm", "property": "barrier to an ion's migration", "of": {"ion": "O", "charge": -2, "mechanism": "interstitial", "path": "the easiest"}, "method": {"name": "HSE06 in a supercell, on paths from nudged elastic bands in the learned potential PET-OMat", "program": "The DFT code, with UPET 0.3.1 and ASE 3.30 for the paths", "known_error": "In our tests on 21 barriers of charged defects in insulators, nearly all of them vacancies, HSE06 missed the measured one by 0.16 eV on average and was too low in 17, where r²SCAN missed by 0.13 eV; none of those tests was on a magnet."}, "notes": ["The barrier is the least energy, above the lowest form of one isolated interstitial, at which the hops that were found join into an endless path. The energy to make the interstitial, its binding to other defects, and zero-point motion are left out.", "Each energy has its own size correction, for the strain between the defect and its periodic copies, which the potential finds in a cell of 252 atoms.", "HSE06 samples the supercell's whole zone with one special k-point.", "PET-OMat takes no spins as input, and learned mostly from parallel ones.", "Fixed settings of the search for hops, unless a run says otherwise: BFGS relaxes the defect's forms to 0.015 eV/Å or for 150 steps, whichever comes first. A band starts with 5 to 9 images between its ends, and has springs of 1 eV/Å² and the improved tangent. FIRE moves it to 0.3 eV/Å or for 25 steps, and then, with its top image climbing and looser limits for the others, to 0.04 eV/Å or for 80 steps. A band that passes a resting place is split there. A top image that hasn't settled is then moved on its own, by BFGS. A hop is given up if its ends relax to other places, if over 0.12 eV/Å is left on its top image, or if an atom jumps over 2.2 Å between images. In a larger cell BFGS relaxes each form and saddle to 0.01 eV/Å or for 110 steps, with a saddle kept from moving along its band. Any band still running 120 minutes into the search is stopped, and so is any relaxation at 180 minutes.", "Fixed settings of DFT's correction of a hop: it takes up to 10 quasi-Newton steps, which start from the potential's force constants and move no atom over 0.2 Å. They end once the next is predicted to change the energy by under 0.02 eV, or 0.06 after the last that is allowed, and that change is added. A saddle whose first forces reach 0.15 eV/Å (rms) is also tested by a step off it, if any step is left. HSE06 takes its own such steps after the semilocal functional's, from that one's geometry and force constants wherever it has settled the cell.", "The remaining notes are on the crystal's structure and ground state.", "r²SCAN+U can choose the wrong magnetic order, or give one to a crystal that really has none.", "A U can give moments to a compound with one d electron that really has none, as it does the metal SrVO₃, and VO₂, whose ions really pair."], "caution": "Some of these results are doubtful; see the notes after them.", "values": {"barrier_eV": 0.37, "path_crosses_the_crystal": "along a", "hops_calculated_in_DFT": [{"between": "form A and form A", "atoms_move_by_Å": [1.99, 1.99], "saddle_above_the_lowest_form_eV": 0.37}], "neighbours_of_the_ion_that_moves_farthest": {"at_the_limiting_saddle": "2 Ti at 1.86 Å and 1 Ca at 2.15 Å", "nearest_other_atom_there": "O at 2.28 Å", "nearest_Ti_there_had_they_not_moved": "1.86 Å"}, "size_correction_in_the_barrier_eV": -0.01, "by_the_learned_potential_alone": {"barrier_eV": 0.55, "energies_along_the_limiting_hop_without_size_correction_eV": [0.0, 0.13, 0.42, 0.56, 0.42, 0.13, 0.0], "limiting_hop_bows_by_Å": 0.0}}, "structure": {"cell": {"a": 3.094, "b": 10.025, "c": 9.986}, "sites": [["Ca", "4c", 0, 0.1142, 0.25], ["Ti", "8f", 0, 0.368, 0.0678], ["O", "4a", 0, 0, 0], ["O", "4c", 0, 0.4408, 0.25], ["O", "8f", 0, 0.2722, 0.6072]], "relaxed_in": "r²SCAN+U (U = 1.4 eV on Ti)", "starting_structure": "a measured one from the Crystallography Open Database"}, "ground_state": {"method": "r²SCAN+U", "program": "dft", "energy_above_hull_meV_per_atom": 0, "magnetic_order": "antiferromagnetic"}, "notes_on_the_results": {"notes": ["The supercell has 84 atoms and repeats every 9.2 Å, with the crystal's lattice held. The interstitial is made by adding O²⁻, against a uniform background charge, so no polaron goes with it. The lattice is r²SCAN+U's, and HSE06's own could give another barrier. The potential has no notion of charge, so its own energies may be those of another charge.", "The potential's own values, the hops' lengths and the size corrections come from structures that the learned potential PET-OMat relaxed and DFT didn't. The potential was trained on PBE, and has no notion of charge.", "As the potential relaxes it, without DFT, the interstitial can rest in several forms. Form A is at (0.50, 0.05, 0.11), with 2 Ti at 1.89 Å and 2 Ca at 2.20 Å. Form B, which is 0.51 eV higher, is at (0.50, 0.64, 0.09), with 3 Ti at 1.98 Å and 1 Ca at 2.13 Å.", "For comparison, r²SCAN+U by the DFT code puts the limiting saddle 0.40 eV above the same form of the interstitial, with the same correction for the cell's size, where HSE06 has 0.37.", "The supercell's net moment is 0.0 μB with the interstitial at rest, and 0.0 at the saddle. Each was started from one pattern of spins, and other states of the spins or orbitals, which weren't searched, could shift the barrier.", "On the interstitial as r²SCAN+U had relaxed it, HSE06 found forces of 0.14 eV/Å (rms), and took 2 steps, which moved atoms by up to 0.03 Å. On the saddle as r²SCAN+U had relaxed it, HSE06 found forces of 0.14 eV/Å (rms), and took 2 steps, which moved atoms by up to 0.04 Å.", "In the supercell the potential has 0.56 eV for the saddle that limits its own easiest path, and on the same structures, with no atom moved, a second potential, MACE-MPA-0, has 0.30 eV.", "The search follows a limited number of forms and hops, and can miss a lower path. Of 35 candidate hops, 16 were followed to a saddle, and 3 of those proved to be several hops in a row.", "The remaining notes are on the crystal's structure and ground state.", "Only estimates put some other structures of this formula higher, so one may still be lower. They rest on stored DFT results in the DFT code's r²SCAN+U+rVV10, shifted by a fit to the scale of the DFT code's r²SCAN+U. Only the shift depends on structures that a learned potential relaxed.", "The lowest calculated mixture of competing phases rests on the fitted energy of Ti, with which that metal's compounds are usually off by 0.1 eV for each of its atoms, and seldom by over 0.3. Alloys and other metal-rich compounds of Ti are left out in r²SCAN+U, and one of them might lower the mixture."]}, "run_times": {"this_property": ["HSE06 single point, 8 runs (spin-polarised): from 96 s (28 atoms, 8 k-points) to 22 min (85 atoms, 1 k-point, charged cell) on 16 vCPUs, summing to 1.8 h.", "r²SCAN+U single point, 14 runs (spin-polarised): from 11 s (28 atoms, 8 k-points) to 2.4 min (85 atoms, 1 k-point, charged cell) on 4 vCPUs (AMD EPYC), summing to 18 min.", "The learned potential PET-OMat, relaxations and nudged elastic bands for an interstitial's hops (85 atoms, at least 16 paths, minima and saddles relaxed again with 253 atoms): 71 min on 16 vCPUs (Intel Xeon).", "The learned potential PET-OMat, finite-difference Hessian to precondition DFT's steps, 2 runs (85 atoms): 57 to 58 s each on 4 vCPUs (AMD EPYC).", "Together these used 49 vCPU-hours."]}}